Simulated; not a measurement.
{"formula": "YHSe", "space_group": "P-6m2", "property": "lattice thermal conductivity", "of": {"temperature_K": 300}, "method": {"name": "the phonons' Boltzmann equation with three-phonon, four-phonon and isotope scattering, and wave-like tunnelling between branches, on forces from r²SCAN", "program": "Our DFT code, phono3py 4.13 and FourPhonon 1.3, with our own scripts for the force constants", "known_error": "In our test of r²SCAN near 300 K on 44 crystals that are bonded in three dimensions, it lay typically 13% above single crystals' measured values and 50% above polycrystals', and one in ten was off by a factor of 2. None of those was a metal or a magnet, or held hydrogen."}, "notes": ["The crystal is taken as perfectly ordered, and any mixing of its elements on one kind of site, as in a solid solution, would usually lower the conductivity, and greatly if their masses differ widely.", "The conductivity is a mean over directions, for the perfect lattice as it is at 0 K, whether or not that survives to this temperature.", "The force constants were fitted to the forces in 96 randomly displaced supercells, with Born charges found by perturbation theory in our DFT code with r²SCAN.", "The strongest bonds set the cubic forces' share, which says little of a loosely held atom.", "The carriers' medians are weighted by the heat that each mode carries, and that of the free path needn't be the product of the other two. These medians follow whichever modes still carry the heat, so more scattering can raise them.", "Branches are counted from the lowest at each wavevector.", "The phonons' mesh has 6,137 wavevectors, and a listed mode's share of the heat is that of all its equivalent wavevectors together. The modes nearest Γ also stand for the longer waves that the mesh misses, so their shares, and those of the lowest frequencies, depend on the mesh.", "The grains' walls are taken to scatter every phonon. The values by axis within one grain have the bulk crystal's tunnelling.", "Hydrogen's zero-point motion is large, and its effect on the force constants is left out. In our test, r²SCAN gave LiH 1.5 times its measured conductivity, and NaH 3 times a pressed pellet's.", "Wavevectors q are in the reciprocal axes of the conventional cell.", "The remaining notes are on the crystal's structure and ground state.", "The gap in r²SCAN is typically 20 to 30% too narrow, by our tests."], "structure": {"cell": {"a": 3.839, "c": 3.919}, "sites": [["Y", "1a", 0, 0, 0], ["H", "1c", "1/3", "2/3", 0], ["Se", "1f", "2/3", "1/3", 0.5]], "relaxed_in": "r²SCAN", "starting_structure": "a calculated one from the Materials Project"}, "values": {"conductivity_W_per_m_K": 27, "conductivity_by_axis_W_per_m_K": {"a": 25, "b": 25, "c": 30}, "isotopically_pure_conductivity_W_per_m_K": 33, "conductivity_in_100_nm_grains_W_per_m_K": 16, "conductivity_by_axis_within_one_100_nm_grain_W_per_m_K": {"a": 15, "b": 15, "c": 18}, "frequency_below_which_heat_is_carried_in_100_nm_grains_cm-1": {"50%": 119, "90%": 174}, "percent_of_heat_by_the_lowest_three_branches_in_100_nm_grains": 85, "lattice_thermal_diffusivity_mm2_per_s": 15, "isochoric_heat_capacity_MJ_per_m3_K": 1.75, "heat_carriers": {"median_free_path_nm": 57, "median_speed_km_per_s": 2.7, "median_lifetime_ps": 21, "percent_of_heat_capacity_that_carries_half_the_heat": 7.6}, "frequency_below_which_heat_is_carried_cm-1": {"50%": 113, "90%": 159}, "percent_of_heat_by_frequency_cm-1": {"0 to 20": 2, "20 to 40": 7, "40 to 60": 4, "60 to 80": 9, "80 to 100": 13, "100 to 120": 23, "120 to 140": 21, "140 to 160": 11, "160 to 180": 5, "over 180": 5}, "percent_of_heat_by_branch": {"1": 23, "2": 34, "3": 32, "4": 3, "5": 5, "6": 2, "7 to 9": 0}, "modes_that_carry_the_most_heat": [{"branch": 3, "at": "q = (1/19, 0, 0)", "equivalent_wavevectors": 6, "frequency_cm-1": 30, "speed_km_per_s": 5.6, "lifetime_ps": 140, "percent_of_heat": 2.3}, {"branch": 2, "at": "q = (1/19, 0, 1/17)", "equivalent_wavevectors": 12, "frequency_cm-1": 26, "speed_km_per_s": 3.6, "lifetime_ps": 140, "percent_of_heat": 1.7}, {"branch": 2, "at": "q = (1/19, 0, 0)", "equivalent_wavevectors": 6, "frequency_cm-1": 18, "speed_km_per_s": 3.4, "lifetime_ps": 200, "percent_of_heat": 1.2}, {"branch": 3, "at": "q = (0, 0, 1/17)", "equivalent_wavevectors": 2, "frequency_cm-1": 29, "speed_km_per_s": 5.8, "lifetime_ps": 140, "percent_of_heat": 0.9}, {"branch": 3, "at": "q = (3/19, 1/19, 1/17)", "equivalent_wavevectors": 24, "frequency_cm-1": 103, "speed_km_per_s": 4.5, "lifetime_ps": 27, "percent_of_heat": 0.8}, {"branch": 3, "at": "q = (2/19, 1/19, 1/17)", "equivalent_wavevectors": 24, "frequency_cm-1": 80, "speed_km_per_s": 4.9, "lifetime_ps": 20, "percent_of_heat": 0.8}, {"branch": 3, "at": "q = (1/19, 0, 1/17)", "equivalent_wavevectors": 12, "frequency_cm-1": 40, "speed_km_per_s": 5.4, "lifetime_ps": 26, "percent_of_heat": 0.7}, {"branch": 3, "at": "q = (3/19, 1/19, 2/17)", "equivalent_wavevectors": 24, "frequency_cm-1": 111, "speed_km_per_s": 4.3, "lifetime_ps": 23, "percent_of_heat": 0.6}], "heat_capacity_weighted_anharmonic_linewidth_percent_of_frequency": 0.24, "cubic_forces_at_classical_thermal_displacements_percent_of_harmonic": 14, "four_phonon_percent_of_heat_carrying_phonons_scattering": 12, "tunnelling_percent_of_conductivity": 0}, "ground_state": {"method": "r²SCAN", "program": "our DFT code", "energy_above_hull_meV_per_atom": 0, "magnetic_order": "none"}, "repeats": [{"of": "the phonons' Boltzmann equation", "report": ["Lattice thermal conductivity at 300 K: 26.3 W/(m K), as a mean over directions. phono3py solved the phonons' Boltzmann equation with three-phonon and isotope scattering, and FourPhonon's rates of four-phonon scattering. The force constants were fitted to the forces of VASP's r²SCAN in 96 randomly displaced supercells, with Born charges found by perturbation theory in our DFT code with r²SCAN. VASP repeated the displaced supercells, on our DFT code's structure, and its restoring forces differ by 0.2%. The whole fit was made again, to its forces alone.", "It is 24.7 in the plane of a and b, and 29.4 along c.", "The heat capacity is 1.75 MJ/(m³ K). In displacements as large as classical thermal motion's, the cubic forces are 14% of the harmonic ones. The strongest bonds set that figure, which says little of a loosely held atom. Over all the modes, most of which carry little heat, the phonons' widths are on average 0.2% of their frequencies. Four-phonon collisions make 12% of the scattering of those that carry the heat.", "Half of the heat is carried by phonons below 113 cm⁻¹, and nine tenths below 159, in a spectrum that reaches 1188 and whose widest gap runs from 254 to 775. Half is carried by free paths of over 56 nm, in modes that hold 7.6% of the heat capacity. Half is carried by phonons that are faster than 2.7 km/s, and half by those that live longer than 21 ps. These medians follow whichever modes still carry the heat, so more scattering can raise them.", "It would be 24% higher without four-phonon scattering, 24% higher with one isotope of each element, and 9% lower by relaxation times, which treat every collision as resisting the flow. Tunnelling between modes gives under 0.5% of it. Our own correction for the longest sound waves, which phono3py's mesh samples poorly, gives 3% of it. In grains of 100 nm, whose walls scatter every phonon, it is 15.8 W/(m K), or 60% as much.", "Hydrogen's zero-point motion is large, and its effect on the force constants is left out. In our test, r²SCAN gave LiH 1.5 times its measured conductivity, and NaH 3 times a pressed pellet's.", "Any Born charges are our DFT code's, and the same programs solved the Boltzmann equation for both."], "run_times": {"this_calculation": ["phono3py and FourPhonon, phonon Boltzmann transport with three-phonon scattering and randomly sampled four-phonon processes, after a fit of force constants to given forces (3 atoms, 6,137 three-phonon q-points): 4.8 min on 16 vCPUs (Intel Xeon)."]}}], "notes_on_the_results": {"notes": ["The conductivity would be 24% higher without four-phonon scattering, and 9% lower in the relaxation-time approximation.", "Our own correction for the longest sound waves, which phono3py's mesh samples poorly, gives 3% of the conductivity.", "By the fitted force constants, the lowest optical mode at Γ is 182 cm⁻¹, moving the atoms mostly perpendicular to c, with 53% of its kinetic energy on Se and 47% on Y; and the lowest mode of the waves that double the cell, at M, is 118 cm⁻¹, moving the atoms mostly perpendicular to c, with 52% of its kinetic energy on Se and 48% on Y.", "A separate calculation of its harmonic spectrum, by frozen waves, found no imaginary mode at its own wavevectors.", "The remaining notes are on the crystal's structure and ground state.", "An estimate puts this formula's other structure higher. It rests on a stored DFT result in our DFT code's r²SCAN+rVV10, shifted by a fit to the scale of our DFT code's r²SCAN. Only the shift depends on a structure that a learned potential relaxed."]}, "run_times": {"this_property": ["Our DFT code, r²SCAN single point, 94 runs: from 7 s (18 atoms, 20 k-points) to 24 s (30 atoms, 18 k-points) on 4 vCPUs (AMD EPYC), summing to 23 min.", "Our DFT code, r²SCAN single point, 6 runs (30 atoms): from 10 s (3×3×3 k-mesh) to 14 s (36 k-points) on 16 vCPUs, summing to 70 s.", "Our DFT code, r²SCAN DFPT permittivity and Born charges with their ground state (3 atoms, 7×7×7 k-mesh, further k-points of its own for the field's response): 16 s on 4 vCPUs (AMD EPYC).", "phono3py and FourPhonon, phonon Boltzmann transport with three-phonon scattering and randomly sampled four-phonon processes, after a fit of force constants to given forces (3 atoms, 6,137 three-phonon q-points): 4.7 min on 16 vCPUs (Intel Xeon)."]}}